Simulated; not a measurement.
{"subject": "Diffusion of one Ru adatom on one layer of pseudomorphic Ni on Ru(0001)", "series": ["Adatoms on one layer of pseudomorphic Ni on Ru(0001), in which the adatom changes", "Ru adatoms on Ru(0001), with a pseudomorphic cap beneath them, in which the cap changes"], "substrate": "The cell has Ni₁₆Ru₄₈ and one adatom, in 10.76 × 10.76 Å at 60°, and is 21.9 Å high. It was cut from the hcp crystal (a = 2.691 Å in PBEsol, and r²SCAN+rVV10's c/a of 1.577), with close-packed rows along x, and its lowest 32 atoms are held. The added element's arrangement is a chosen model, begun on the sites that continue the metal's own stacking, and wasn't compared with others, such as mixed, clustered or misfitted ones. The clean slab was relaxed in each semilocal method, also from one random shake, which found nothing lower by over 0.02 eV. No other reconstruction was tried, whatever the real face does.", "method": {"PBEsol": "Plane-wave PAW in the DFT code, with a cutoff of 420 eV (the middle of a smooth one), 3 × 3 k-points centred on Γ, Gaussian smearing of 0.15 eV extrapolated to zero, and a dipole correction. Spin is collinear, with a free moment. Each site and saddle is converged to 0.03 eV/Å on DFT's own forces, and each saddle's DFT curvature along its path is negative or nearly zero, unless a doubt says otherwise. Forces had an SCF tolerance of 1e-6 eV an atom, which is looser than the default. Each energy had the default, and the program's search for lower electronic states. In a magnetic slab that search keeps the order of the slab's moments.", "r²SCAN+rVV10": "Converged in the same way at its own lattice constant (+0.2%), with a cutoff of 510 eV. PBEsol's points didn't give its barriers, so it had a search of its own, from those paths.", "RPBE": "Converged in the same way at its own lattice constant (+1.6%), with a cutoff of 420 eV. Its points began at PBEsol's, and it had no search of its own for other sites or paths.", "search": "The learned potential PET-OMat-S v1.0.0, corrected to this case's 27 PBEsol points, proposed the structures. From 6 unlike places it found 2 sites and traced 2 paths between sites, and 1 exchange with one surface atom, of which DFT followed the lowest if it came within about 0.6 eV of the hops. Every energy here is DFT's, but which sites a saddle joins, and the stability of each point in other directions, rest on that corrected potential.", "left_out": "The energies have no zero-point or thermal part, and no spin–orbit coupling. The cell is neutral, and the surface has no defects but those named."}, "known_errors": ["No measurement on a strained, capped, alloyed or partly covered metal was compared. Against 87 measured barriers on flat faces, mostly of metals, r²SCAN+rVV10's median error is 26% (0.08 eV), more often too high than too low, which misses our mark of 20%. Between cases that share an adatom or a substrate and differ by over 0.1 eV, it has the right order in 169 of 186 pairs, with a mean error of 47% of the mean difference. The measurements have errors too, and those of different laboratories sometimes differ severalfold. On the 67 that all three have, the median errors are 25% in r²SCAN+rVV10, 26% in PBEsol and 19% in RPBE.", "Against 26 measured adsorption energies of metal atoms, nearly all on metals, r²SCAN+rVV10's median error is 26% (0.53 eV; always guessing the measured median gives 15%), and it binds too strongly in 21. That misses our mark of 10%.", "A harder search from other starts, begun on another potential, was made for 24 random cases of this sort. It changed none of 31 barriers by over 0.03 eV, and 2 more had a value in only one of the searches. Rearranged structures are only met by chance, and it met one over 0.1 eV below the usual search's lowest in 1 of those cases. In one its lowest site was 1.6 eV (20%) higher.", "In 15 random cases on flat metals, two more layers with a finer k-mesh and more vacuum changed barriers by a mean of 0.01 eV (2% of their mean size) and at most 0.03 eV, and adsorption energies by a mean of 0.04 eV (1% or less of their mean size) and at most 0.14 eV. In 1 case the larger cell gave no barrier. In one more the two cells' lowest sites were unlike structures, 2.8 eV apart.", "In 11 random cases on flat metals, a wider cell changed barriers by a mean of 0.01 eV (3% of their mean size) and at most 0.07 eV, and adsorption energies by a mean of 0.04 eV (1% of their mean size) and at most 0.11 eV. In one more the two cells' lowest sites were unlike structures, 1.1 eV apart."], "meanings": "An adsorption energy is from the clean slab and the free atom, and is negative where the atom binds. A barrier for hopping is the highest saddle on the lowest route that was found from the adatom's lowest site to a copy of it, less that site's energy. A structure counts as rearranged, and not as a site, if an atom of the slab has left its place, or if the adatom lies over 2 Å below where it would touch the slab from above (by covalent radii). In an exchange the adatom takes a surface atom's place, and that atom becomes the adatom. Its barrier also counts from the lowest site.", "doubts": ["Some of these results are doubtful; see the notes after them."], "energies_eV": {"barrier for hopping, in the easiest direction": {"PBEsol": 0.691, "r²SCAN+rVV10": 0.519, "RPBE": 0.284}, "barrier for exchange with a surface atom": {"PBEsol": 0.104, "r²SCAN+rVV10": 0.348, "RPBE": 0.138}, "adsorption energy": {"PBEsol": -5.904, "r²SCAN+rVV10": -5.072, "RPBE": -4.136}, "adsorption energy in the rearranged structure": {"PBEsol": -6.421}}, "agreement_between_methods": ["The barrier for hopping spans 0.407 eV among these 3 methods, or 82% of their mean size.", "The adsorption energy spans 1.768 eV among these 3 methods, or 35% of their mean size.", "Of the easiest hop and exchange, exchange is lower in PBEsol, r²SCAN+rVV10 and RPBE.", "They agree on the sign of each energy that more than one of them gives."], "routes_in_PBEsol": {"barrier for hopping, in the easiest direction": "Routes of this height span the whole plane. On the corrected potential one of them has 2 moves, of 1.8 and 1.8 Å, and advances by (-1.4, -2.3) Å.", "barrier for exchange with a surface atom": "On the corrected potential the Ni atom that is pushed out ends 2.8 Å from where the adatom was."}, "sites_and_saddles_in_PBEsol": {"lowest site": {"place": "an hcp hollow (above an atom of the second layer)", "nearest_neighbours_A": "3 Ni at 2.23, 1 Ru at 2.36", "height_over_the_clean_slab's_outermost_atom_A": 0.36, "most_displaced_atom_of_the_slab": "Ni, by 0.68 Å", "adatom's_Bader_charge_e": -0.03, "adatom's_Hirshfeld_moment_muB_along_the_top_layer's": 0.43, "change_in_the_work_function_eV": 0.12, "atoms_around_the_adatom_A": "Ru 0.00 0.00 0.00; Ni 1.92 -1.11 -0.21; Ni -1.92 -1.11 -0.21; Ni 0.00 2.22 -0.21; Ru 0.00 0.00 -2.36; Ni 2.66 1.54 -0.32; Ni 0.00 -3.07 -0.32; Ni -2.66 1.54 -0.32; Ru 2.69 0.00 -2.31; Ru 1.34 2.33 -2.31; Ru 1.35 -2.33 -2.31; Ru -1.35 -2.33 -2.31; Ru -1.35 2.33 -2.31; Ru -2.69 0.00 -2.31"}, "saddle of the hop": {"energy_over_the_lowest_site_eV": 0.691, "place": "0.3 Å from a bridge", "nearest_neighbours_A": "2 Ni at 2.23, 1 Ni at 2.44", "height_over_the_clean_slab's_outermost_atom_A": 1.46, "most_displaced_atom_of_the_slab": "Ni, by 0.33 Å", "adatom's_Bader_charge_e": -0.01, "adatom's_Hirshfeld_moment_muB_along_the_top_layer's": 2.03, "change_in_the_work_function_eV": -0.23, "adatom's_rough_share_of_the_motion_along_the_path": 0.64, "atoms_around_the_adatom_A": "Ru 0.00 0.00 0.00; Ni 0.60 -1.59 -1.44; Ni -1.08 1.31 -1.44; Ni 1.74 1.01 -1.38; Ni -2.09 -1.20 -1.38; Ru -0.91 -0.53 -3.42; Ni 3.13 -1.32 -1.44; Ni 0.42 3.37 -1.44; Ru 1.77 -0.53 -3.44; Ru 0.42 1.80 -3.44; Ni -0.90 -3.67 -1.45; Ni -3.63 1.06 -1.45"}, "saddle of the exchange": {"energy_over_the_lowest_site_eV": 0.104, "nearest_neighbours_A": "1 Ni at 2.19, 1 Ni at 2.32, 1 Ni at 2.33, 1 Ru at 2.38", "height_over_the_clean_slab's_outermost_atom_A": 0.29, "most_displaced_atom_of_the_slab": "Ni, by 1.38 Å, with its neighbours 1 Ni at 2.17, 1 Ni at 2.18, 1 Ru at 2.19, 1 Ru at 2.57, 1 Ru at 2.59 Å", "adatom's_Bader_charge_e": -0.07, "adatom's_Hirshfeld_moment_muB_along_the_top_layer's": 0.35, "change_in_the_work_function_eV": 0.12, "adatom's_rough_share_of_the_motion_along_the_path": 0.33, "atoms_around_the_adatom_A": "Ru 0.00 0.00 0.00; Ni -1.92 -1.06 -0.10; Ni 2.23 -0.61 -0.24; Ni 0.59 2.24 -0.24; Ru 0.63 0.38 -2.26; Ni 0.65 -2.74 -0.24; Ni -2.06 1.94 -0.24; Ru -0.73 -1.95 -2.22; Ru -2.07 0.37 -2.23; Ru 1.98 -1.98 -2.25; Ru -0.73 2.72 -2.25; Ni -2.05 -3.24 -0.16; Ni 3.31 1.93 -0.29; Ni -3.88 -0.12 -0.14; Ru 3.32 0.38 -2.27; Ru 1.98 2.70 -2.27"}, "end of the exchange": {"nearest_neighbours_A": "1 Ni at 2.29, 2 Ru at 2.53, 2 Ni at 2.54, 1 Ru at 2.63, 2 Ni at 2.66", "height_over_the_clean_slab's_outermost_atom_A": 0.06, "most_displaced_atom_of_the_slab": "Ni, by 2.22 Å, with its neighbours 2 Ni at 2.27, 1 Ru at 2.29 Å", "place": "in the place of the atom that it pushed out", "adatom's_Bader_charge_e": -0.07, "adatom's_Hirshfeld_moment_muB_along_the_top_layer's": 0.25, "change_in_the_work_function_eV": -0.13, "atoms_around_the_adatom_A": "Ru 0.00 0.00 0.00; Ni -1.53 0.87 1.47; Ru 1.25 0.87 -2.03; Ru -0.13 -1.51 -2.03; Ni 2.54 0.07 -0.03; Ni 1.21 -2.24 -0.03; Ru -1.49 0.86 -1.99; Ni 1.17 2.38 -0.02; Ni -1.48 -2.21 -0.02; Ni -1.46 2.57 -0.04; Ni -2.96 -0.03 -0.04; Ru 2.56 -1.48 -2.02; Ru -0.12 3.20 -2.03; Ru -2.83 -1.50 -2.03; Ru -0.13 0.07 -4.10"}, "other site 1": {"energy_over_the_lowest_site_eV": 0.572, "place": "an fcc hollow (above no atom of the second layer)", "nearest_neighbours_A": "3 Ni at 2.24", "height_over_the_clean_slab's_outermost_atom_A": 1.28, "most_displaced_atom_of_the_slab": "Ni, by 0.32 Å", "adatom's_Bader_charge_e": 0.02, "adatom's_Hirshfeld_moment_muB_along_the_top_layer's": 1.82, "change_in_the_work_function_eV": -0.15, "atoms_around_the_adatom_A": "Ru 0.00 0.00 0.00; Ni -1.62 0.94 -1.24; Ni 1.62 0.94 -1.24; Ni 0.00 -1.87 -1.24; Ni 2.66 -1.54 -1.25; Ni -2.66 -1.54 -1.25; Ni 0.00 3.07 -1.25; Ru 1.34 -0.77 -3.22; Ru -1.34 -0.77 -3.22; Ru 0.00 1.55 -3.22"}}, "in_the_other_searches": {"r²SCAN+rVV10": {"lowest site": {"place": "an hcp hollow (above an atom of the second layer)", "nearest_neighbours_A": "3 Ni at 2.25, 1 Ru at 2.43", "size_of_the_adatom's_moment_muB": 1.15}, "saddle of the easiest hop": {"place": "0.4 Å from a bridge", "nearest_neighbours_A": "2 Ni at 2.27, 1 Ni at 2.45", "size_of_the_adatom's_moment_muB": 2.43}}}, "clean_surface": {"work_function_eV": {"PBEsol": 4.9, "r²SCAN+rVV10": 4.56, "RPBE": 4.54}, "top_layer's_d_band_centre_from_the_Fermi_level_eV": {"PBEsol": {"Ni": -1.23}}, "largest_Hirshfeld_moment_of_an_atom_muB": {"PBEsol": 0.25, "r²SCAN+rVV10": 0.83, "RPBE": 0.46}}, "free_atom": {"moment_muB": {"PBEsol": 4.0, "r²SCAN+rVV10": 4.0, "RPBE": 4.0}}, "notes_on_the_results": {"doubts": ["The search met a structure in which the atom has gone beneath the surface, or displaced or reacted with its atoms, and which is 0.52 eV lower in PBEsol and 0.31 eV lower in r²SCAN+rVV10. So any barriers are those of a metastable adatom. In PBEsol that structure is the exchange's end.", "In PBEsol a path between sites that is lower than the hop leads down into a rearranged structure, on the corrected potential. It wasn't counted as a hop, so the atom may well sink or react before it hops, and no rates are given.", "At the lowest site the atom lies at least partly within the top layer, so it is no ordinary adatom, and a hop's barrier includes its climb out.", "For the saddle of the exchange, end of the exchange and clean slab, the program warned in r²SCAN+rVV10 that it couldn't confirm the electronic state as the lowest."]}, "run_times": ["r²SCAN+rVV10 relaxation of a bulk metal in the DFT code (2 atoms): 12 s on 8 vCPUs (AMD EPYC).", "r²SCAN+rVV10 relaxation of a clean slab (64 atoms): 587 s on 16 vCPUs (AMD EPYC).", "PBEsol relaxation of a bulk metal in the DFT code (2 atoms): 8 s on 8 vCPUs (AMD EPYC).", "PBEsol relaxation of a clean slab, 2 runs (64 atoms): 59 to 303 s each on 16 vCPUs (AMD EPYC).", "search for sites and paths on the learned potential PET-OMat-S v1.0.0 (65 atoms): 165 s on 8 vCPUs (AMD EPYC).", "PBEsol single points that steer the search in the DFT code, 6 runs (65 atoms): 146 to 366 s each on 16 vCPUs (AMD EPYC).", "search for sites and paths on the learned potential PET-OMat-S v1.0.0, corrected to the DFT points so far, 11 runs (65 atoms): 105 to 844 s each on 8 vCPUs (AMD EPYC, Intel Xeon).", "PBEsol points that settle a minimum, and its search for lower states, in the DFT code, 3 runs (65 atoms): 242 to 436 s each on 16 vCPUs (AMD EPYC).", "PBEsol points that settle a saddle, and its search for lower states, in the DFT code, 3 runs (65 atoms): 353 to 420 s each on 16 vCPUs (AMD EPYC).", "PBEsol single point of a clean slab, with the search for lower states, in the DFT code (64 atoms): 292 s on 16 vCPUs (AMD EPYC).", "PBEsol states of a free atom in the DFT code (1 atoms): 14 s on 8 vCPUs (AMD EPYC).", "PBEsol single points for the adatom's vibrations in the DFT code, 2 runs (65 atoms): 241 to 260 s each on 16 vCPUs (AMD EPYC).", "r²SCAN+rVV10 single point of a clean slab, with the search for lower states, in the DFT code (64 atoms): 541 s on 16 vCPUs (AMD EPYC).", "r²SCAN+rVV10 states of a free atom in the DFT code (1 atoms): 43 s on 8 vCPUs (AMD EPYC).", "r²SCAN+rVV10 points that settle a minimum, and its search for lower states, in the DFT code (65 atoms): 597 s on 16 vCPUs (AMD EPYC).", "r²SCAN+rVV10 points that settle a saddle, and its search for lower states, in the DFT code, 2 runs (65 atoms): 754 to 1,135 s each on 16 vCPUs (AMD EPYC).", "RPBE relaxation of a bulk metal in the DFT code (2 atoms): 8 s on 8 vCPUs (AMD EPYC).", "RPBE relaxation of a clean slab, 2 runs (64 atoms): 37 to 216 s each on 16 vCPUs (AMD EPYC).", "RPBE single point of a clean slab, with the search for lower states, in the DFT code (64 atoms): 198 s on 16 vCPUs (AMD EPYC).", "RPBE states of a free atom in the DFT code (1 atoms): 16 s on 8 vCPUs (AMD EPYC).", "RPBE points that settle a minimum, and its search for lower states, in the DFT code (65 atoms): 287 s on 16 vCPUs (AMD EPYC).", "RPBE points that settle a saddle, and its search for lower states, in the DFT code, 2 runs (65 atoms): 378 to 389 s each on 16 vCPUs (AMD EPYC).", "PBEsol points that settle a saddle, and its search for lower states, in the DFT code (65 atoms): 38 s on one H100.", "r²SCAN+rVV10 points that settle a saddle, and its search for lower states, in the DFT code, 2 runs (65 atoms): 60 to 73 s each on one H100.", "r²SCAN+rVV10 single points that steer the search in the DFT code (65 atoms): 35 s on one H100.", "r²SCAN+rVV10 points that settle a minimum, and its search for lower states, in the DFT code, 2 runs (65 atoms): 46 to 73 s each on one H100.", "RPBE points that settle a saddle, and its search for lower states, in the DFT code (65 atoms): 48 s on one H100."]}